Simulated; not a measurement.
{"formula": "In2Ga5", "space_group": "C2/m", "property": "Bader charges", "method": {"name": "r²SCAN, with Bader's analysis of the density", "program": "our DFT code", "known_error": "In our tests on over 100 crystals, our DFT code's and VASP's mean charges of an element differed by 0.01 e in the median, and by about 0.3 e at most, in perchlorates, where our DFT code's match a calculation with all the electrons."}, "notes": ["Sites are numbered by element in the order of the structure's list, and are given only where an element's atoms differ by 0.05 e or more.", "A Bader charge is not an oxidation state: in a salt it's usually smaller, and in an alloy it also counts how the atoms share the space.", "Our own script averages the atoms' charges, and gives any maximum of the density on a bond between two like atoms of a non-metal or metalloid to those atoms.", "Electrons between the atoms, as in an electride, count as an atom's unless the density has a maximum there."], "values": {"mean_charges_e": {"In": 0.23, "Ga": -0.09}, "charges_of_unlike_sites_e": {"Ga1": -0.23, "Ga2": -0.07, "Ga3": -0.05}, "mean_basin_volumes_Å3": {"In": 24.4, "Ga": 19.7}}, "structure": {"cell": {"a": 11.651, "b": 4.226, "c": 7.117, "beta": 122.74}, "sites": [["In", "4i", 0.374, 0, 0.6674], ["Ga", "2a", 0, 0, 0], ["Ga", "4i", 0.0881, 0, 0.7121], ["Ga", "4i", 0.2624, 0, 0.1798]], "relaxed_in": "r²SCAN", "starting_structure": "a calculated one from the Alexandria database"}, "ground_state": {"method": "r²SCAN", "program": "our DFT code", "energy_above_hull_meV_per_atom": 51, "magnetic_order": "none"}, "run_times": {"this_property": ["Our DFT code, r²SCAN single point with Bader charges (7 atoms, 648 k-points): 11 s on 16 vCPUs (AMD EPYC)."]}}